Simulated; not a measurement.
{"formula": "PdP3O9", "space_group": "P-1", "property": "refractive index and optical absorption", "method": {"name": "r²SCAN by independent particles, moved to HSE06's gap, without excitons, local fields, phonons or spin–orbit coupling", "program": "dft", "known_error": "We have no test on magnets, and in our tests on 54 other crystals with direct gaps over 1.2 eV, it missed the refractive index measured below the gap by 3% on average."}, "notes": ["The onsets share the error of HSE06's gap. In our one test on a magnet of a 4d or 5d metal HSE06's gap was about 2 eV wider than the measured one, and in 44 magnetic insulators of 3d metals it missed by 0.7 eV on average.", "Coordinates of k are in the reciprocal axes of the conventional cell.", "The remaining notes are on the crystal's structure and ground state.", "r²SCAN can choose the wrong magnetic order, or give one to a crystal that really has none."], "caution": "Some of these results are doubtful; see the notes after them.", "structure": {"cell": {"a": 5.101, "b": 6.981, "c": 10.373, "alpha": 100.08, "beta": 92.05, "gamma": 91.64}, "sites": [["Pd", "1a", 0, 0, 0], ["Pd", "1g", 0, 0.5, 0.5], ["P", "2i", 0.2518, 0.3091, 0.2321], ["P", "2i", 0.4563, 0.0499, 0.8212], ["P", "2i", 0.4811, 0.33, 0.637], ["O", "2i", 0.1022, 0.2686, 0.1024], ["O", "2i", 0.1035, 0.2916, 0.3525], ["O", "2i", 0.1659, 0.0711, 0.842], ["O", "2i", 0.1902, 0.3652, 0.6297], ["O", "2i", 0.3566, 0.865, 0.0696], ["O", "2i", 0.365, 0.6779, 0.4821], ["O", "2i", 0.3872, 0.5176, 0.2419], ["O", "2i", 0.4895, 0.8672, 0.3092], ["O", "2i", 0.4984, 0.1746, 0.2295]], "relaxed_in": "r²SCAN", "starting_structure": "a guess, made by putting other elements into another crystal's structure, and relaxing or resizing it with learned potentials"}, "values": {"refractive_index_at_long_wavelengths": 1.72, "electronic_permittivity": 2.97, "refractive_index_at_589_nm": 1.78, "refractive_index_at_589_nm_by_polarisation": {"at 3° from b": 1.71, "at 26° from a": 1.79, "at 25° from c": 1.83}, "birefringence_at_long_wavelengths": 0.1, "birefringence_at_589_nm": 0.12, "abbe_number": null, "onset_of_direct_absorption_at_1_per_μm_eV": 2.65, "onset_above_band_gap_eV": 0.06, "onset_of_direct_absorption_at_10_per_μm_eV": 4.25, "direct_absorption_at_589_nm_per_μm": 0, "efficiency_of_an_ideal_solar_cell_0.5_μm_thick_by_direct_absorption_percent": 4.8}, "ground_state": {"method": "r²SCAN", "program": "dft", "energy_above_hull_meV_per_atom": 0, "magnetic_order": "ferromagnetic", "kind_of_order_is_decided_in_this_method": false}, "notes_on_the_results": {"notes": ["Every transition is moved up by 1.51 eV, which makes the least direct gap 2.65 eV, as in HSE06. The band gap in HSE06 is 2.59 eV, and without phonons nothing is absorbed between the two.", "The transition across r²SCAN's least direct gap, at the zone-boundary point k = (0, 0.5, −0.5), is forbidden or nearly so: its Kane energy 2|p|²/m is under 0.01 eV. No transition at that point up to 3.0 eV higher has a mean Kane energy of 1 eV.", "Some polarisation reaches 1 per μm at 2.65 eV, but from 3.06 to 3.54 eV none does, and only at 3.84 eV do they all. The first polarisation lies at 40° from c and the last at 26° from b, 89° apart. In between, the strongest absorption falls back to 0.00 per μm, at 3.22 eV.", "Up to 10 eV, the mean ε₂, smoothed, has peaks of 2.6 at 5.1 eV and 0.85 at 7.6 eV.", "The mean index rises by 0.0683 from 656 to 486 nm, for an Abbe number of 11.4, which doesn't count, since the crystal absorbs at or near those wavelengths.", "Sunlight (AM1.5G) offers 5.1 mA/cm² above the band gap of 2.59 eV, of which a film 500 nm thick on a mirror, with no reflection at its front, absorbs 2.3 by direct transitions. With only the radiative loss of a perfect absorber with that gap, a film's efficiency would be 4.8%. That is as uncertain as the absorption near the edge.", "The shift exceeds the gap that it corrects, so the strength of the absorption near the edge is uncertain. Where that absorption is strong, the index is uncertain too, even at long wavelengths. In a magnet one shift for all transitions is crude, and those within an ion's own shell, which colour many such crystals, are missing.", "A weaker band lies below the main absorption, and the onset at 1 per μm may be either's.", "The remaining notes are on the crystal's structure and ground state.", "The magnetic order is undecided, since the lowest states are too close to rank with confidence.", "Without a U, the gap in r²SCAN of a compound with moments on an open d shell can be several times too narrow."]}, "run_times": {"this_property": ["HSE06 single point with band energies (26 atoms, 24 k-points, bands at 7 k-points, spin-polarised): 76 s on 16 vCPUs (AMD EPYC).", "r²SCAN single point with independent-particle optics, 2 runs (26 atoms, 120 k-points, spin-polarised): 89 s (1 k-point for the optics, 44 empty bands) and 22 min (88 empty bands) on 16 vCPUs (AMD EPYC).", "Together these used 6.5 vCPU-hours."]}}